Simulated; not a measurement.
{"formula": "TiPt4Al3", "space_group": "Pmma", "property": "relaxed structure and formation energy", "method": {"name": "r²SCAN", "program": "our DFT code", "known_error": "On alloys and other crystals with few anions or none in our tests, it missed measured formation enthalpies by 0.05 eV per atom and volumes by 1.5% on average. Its competing phases and elements may have used any of our builds. Put on one zero, their energies agreed within 0.13 meV per atom in nine of ten, but about one magnetic run in fifty ended in another state."}, "notes": ["A learned potential took the relaxation's first steps, and DFT finished it. No distortion of lower symmetry was looked for, except any that an order of spins or orbitals brings, so the crystal may be unstable against one.", "The values with spin–orbit coupling rest on a further run, with no atom moved. All the others leave it out. In our tests on six compounds, our DFT code and VASP differed by 0.01 eV per atom on average in the coupling's effect on the formation energy.", "The hull is built from a list of measured and predicted phases of these elements, in the same method. Most of those were relaxed by a learned potential and then loosely by DFT, which in a few left the potential's cell as it was.", "In our tests the cohesive energies of 22 transition metals missed by 0.4 eV per atom on average, and a compound carries its elements' errors in proportion.", "The states at the Fermi level are averaged over about 0.1 eV.", "A label such as Pt1 counts that element's sites, in the structure's order.", "The formation energy is relative to ω-Ti (lower in r²SCAN than its usual form), fcc Pt and fcc Al.", "Our list of phases has no other structure of this formula, so none was compared."], "values": {"formation_energy_eV_per_atom": -1.007, "energy_above_hull_meV_per_atom": 77, "cohesive_energy_eV_per_atom": 5.78, "band_gap_eV": 0.0, "states_at_fermi_level_per_eV_per_atom": 0.42, "unenhanced_sommerfeld_coefficient_mJ_per_K2_per_mol_of_atoms": 0.99, "density_g_per_cm3": 12.83, "volume_Å3_per_atom": 14.71, "magnetic_order": "none", "formation_energy_with_spin_orbit_eV_per_atom": -0.984, "band_gap_with_spin_orbit_eV": 0.0, "states_at_fermi_level_with_spin_orbit_per_eV_per_atom": 0.43, "dimensions_of_bonding": 3, "is_polar": false, "nearest_neighbours_Å": {"Pt–Al": 2.65, "Ti–Pt": 2.7}, "neighbours": {"Ti": "8 Pt at 2.70 Å and 4 Al (2 at 2.80 and 2 at 2.99 Å) [cuboctahedron]", "Pt1": "6 Al (2 at 2.69 and 4 at 2.70 Å), 2 Ti at 2.70 Å and 4 Pt (1 at 2.79, 1 at 2.82 and 2 at 2.96 Å) [cuboctahedron]", "Pt2": "6 Al at 2.65 to 2.74 Å, 2 Ti at 2.70 Å and 4 Pt (1 at 2.80, 1 at 2.81 and 2 at 2.96 Å) [anticuboctahedron]", "Al1": "8 Pt (4 at 2.69 and 4 at 2.71 Å), 2 Ti at 2.80 Å and 2 Al at 2.96 Å [cuboctahedron]", "Al2": "8 Pt (2 at 2.65, 4 at 2.70 and 2 at 2.74 Å), 2 Al at 2.80 Å and 2 Ti at 2.99 Å [anticuboctahedron]", "Al3": "8 Pt (2 at 2.69 and 6 at 2.70 Å) and 4 Al (2 at 2.80 and 2 at 2.96 Å) [anticuboctahedron]"}, "lowest_mixture_of_other_formulas": [{"formula": "PtAl", "space_group": "P2_13", "share_of_atoms": 0.75, "formation_energy_eV_per_atom": -1.11, "structure_is_from": "the Materials Project"}, {"formula": "TiPt", "space_group": "P2_1/m", "share_of_atoms": 0.25, "formation_energy_eV_per_atom": -1.005, "structure_is_by_analogy": true}], "energy_above_that_mixture_meV_per_atom": 77}, "structure": {"cell": {"a": 9.106, "b": 5.604, "c": 4.611}, "sites": [["Ti", "2a", 0, 0, 0], ["Pt", "4h", 0, 0.2512, 0.5], ["Pt", "4k", 0.25, 0.2495, 0.0905], ["Al", "2b", 0, 0.5, 0], ["Al", "2e", 0.25, 0, 0.5793], ["Al", "2f", 0.25, 0.5, 0.5892]], "relaxed_in": "r²SCAN", "before_relaxation": {"source": "a calculated one from the Alexandria database", "space_group": "Pmma", "cell": {"a": 9.184, "b": 5.645, "c": 4.634}, "sites": [["Ti", "2a", 0, 0, 0], ["Pt", "4h", 0, 0.2514, 0.5], ["Pt", "4k", 0.25, 0.2494, 0.0813], ["Al", "2b", 0, 0.5, 0], ["Al", "2e", 0.25, 0, 0.5735], ["Al", "2f", 0.25, 0.5, 0.5806]]}}, "notes_on_the_results": {"notes": ["No lower state came from starting with parallel or opposed spins."]}, "run_times": {"relaxation_and_ground_state": ["The learned potential PET-MAD, first guess at the structure, which DFT may not use (16 atoms): 10 s on 4 vCPUs (AMD EPYC).", "Our DFT code, r²SCAN single point, 2 runs (16 atoms): 17 s (144 k-points, light settings) and 53 s (48 k-points, spin-polarised) on 4 vCPUs (Intel Xeon).", "Our DFT code, r²SCAN single point, 9 runs: from 11 s (16 atoms, 144 k-points, spin-polarised, light settings) to 45 s (32 atoms, 72 k-points, spin-polarised, light settings) on 16 vCPUs (Intel Xeon), summing to 4.3 min.", "Our DFT code, r²SCAN relaxation (16 atoms, 180 k-points, 6 steps): 9 s on 16 vCPUs (AMD EPYC).", "Our DFT code, r²SCAN single point with band energies (16 atoms, 180 k-points, bands at 195 k-points): 21 s on 16 vCPUs (Intel Xeon).", "Our DFT code, r²SCAN single point with density of states (16 atoms, 108 k-points, 864-point k-mesh for the density of states): 23 s on 16 vCPUs (Intel Xeon).", "Our DFT code, r²SCAN+SOC single point with density of states (16 atoms, 108 k-points, 864-point k-mesh for the density of states): 79 s on 16 vCPUs (Intel Xeon).", "Together these used 1.8 vCPU-hours."]}}